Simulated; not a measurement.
{"formula": "Tl2Cr3O12", "space_group": "Pbcn", "property": "relaxed structure and formation energy", "method": {"name": "r²SCAN", "program": "our DFT code", "known_error": "On oxides and halides in our tests, it missed measured formation enthalpies by 0.07 eV per atom and volumes by 1% on average. Its competing phases and elements may have used any of our builds. Put on one zero, their energies agreed within 0.13 meV per atom in nine of ten, but about one magnetic run in fifty ended in another state."}, "notes": ["The values with spin–orbit coupling rest on a further run, with no atom moved. All the others leave it out. In our tests on six compounds, our DFT code and VASP differed by 0.01 eV per atom on average in the coupling's effect on the formation energy.", "The hull is built from a list of measured and predicted phases of these elements, in the same method. Most of those were relaxed by a learned potential and then loosely by DFT, which in a few left the potential's cell as it was.", "In our tests the cohesive energies of 22 transition metals missed by 0.4 eV per atom on average, and a compound carries its elements' errors in proportion.", "Without spin–orbit coupling, which lowers free atoms of Tl, Pb, Bi and Po, the cohesive energy is too high.", "A label such as Cr1 counts that element's sites, in the structure's order.", "The formation energy is relative to hcp Tl, antiferromagnetic bcc Cr and O₂ molecules.", "Our list of phases has no other structure of this formula, so none was compared.", "The gap in r²SCAN is typically 20 to 30% too narrow, by our tests."], "structure": {"cell": {"a": 12.932, "b": 8.74, "c": 8.787}, "sites": [["Tl", "8d", 0.0931, 0.2472, 0.1034], ["Cr", "4c", 0, 0.6075, 0.25], ["Cr", "8d", 0.1679, 0.1168, 0.4701], ["O", "8d", 0.072, 0.2811, 0.8577], ["O", "8d", 0.0735, 0.5, 0.6431], ["O", "8d", 0.0834, 0.2218, 0.3583], ["O", "8d", 0.0996, 0.0056, 0.583], ["O", "8d", 0.2386, 0.2326, 0.5765], ["O", "8d", 0.2392, 0.0179, 0.3652]], "relaxed_in": "r²SCAN", "before_relaxation": {"source": "a measured one from the Crystallography Open Database", "space_group": "Pbcn", "cell": {"a": 12.869, "b": 8.716, "c": 8.699}, "sites": [["Tl", "8d", 0.0905, 0.2474, 0.1045], ["Cr", "4c", 0, 0.6122, 0.25], ["Cr", "8d", 0.1684, 0.1193, 0.4735], ["O", "8d", 0.073, 0.274, 0.857], ["O", "8d", 0.073, 0.494, 0.643], ["O", "8d", 0.083, 0.228, 0.355], ["O", "8d", 0.098, 0.009, 0.585], ["O", "8d", 0.24, 0.23, 0.579], ["O", "8d", 0.241, 0.019, 0.369]]}}, "values": {"formation_energy_eV_per_atom": -1.453, "energy_above_hull_meV_per_atom": 15, "cohesive_energy_eV_per_atom": 4.32, "band_gap_eV": 2.15, "gap_is_direct": true, "least_direct_gap_eV": 2.15, "density_g_per_cm3": 5.06, "volume_Å3_per_atom": 14.6, "magnetic_order": "none", "formation_energy_with_spin_orbit_eV_per_atom": -1.44, "band_gap_with_spin_orbit_eV": 2.15, "least_direct_gap_with_spin_orbit_eV": 2.15, "dimensions_of_bonding": 3, "is_polar": false, "nearest_neighbours_Å": {"Cr–O": 1.56, "Tl–O": 2.2}, "neighbours": {"Tl": "6 O at 2.20 to 2.32 Å [TlO₆ octahedron, angles 78 to 100°]", "Cr1 and Cr2": "4 O at 1.56 to 1.73 Å [CrO₄ tetrahedron, uneven bonds]", "O1, O2, O4 and O5": "1 Cr at 1.63 to 1.65 Å and 1 Tl at 2.20 to 2.25 Å (Cr–O–Tl 131 to 136°)", "O3": "1 Cr at 1.73 Å and 2 Tl at 2.25 and 2.32 Å", "O6": "1 Cr at 1.56 Å"}, "shortest_distances_of_other_pairs_Å": {"Tl–Cr": 3.51, "Tl–Tl": 3.53}, "lowest_mixture_of_other_formulas": [{"formula": "TlCrO4", "space_group": "Pnma", "share_of_atoms": 0.529, "formation_energy_eV_per_atom": -1.513, "structure_is_from": "the Materials Project"}, {"formula": "TlCr3O8", "space_group": "C2/m", "share_of_atoms": 0.353, "formation_energy_eV_per_atom": -1.878, "structure_is_from": "the Materials Project"}, {"formula": "O2", "space_group": "C2/m", "share_of_atoms": 0.118, "formation_energy_eV_per_atom": -0.028, "structure_is_from": "the Materials Project"}], "energy_above_that_mixture_meV_per_atom": 15}, "measured": ["Measured at 293 K: a = 12.869 Å, b = 8.716 Å and c = 8.699 Å (Revue de Chimie Minerale 23, 70, 1986; COD 1518113). The relaxed volume is 1.8% larger. In the measured cell, the relaxed fractional coordinates put every atom within 0.07 Å of its measured place.", "Measured: volume 14.35 Å³/atom (293 K, diffraction)."], "notes_on_the_results": {"notes": ["DFT reaches this structure both by itself and after a learned potential has taken the relaxation's first steps. No distortion of lower symmetry was looked for, except any that an order of spins or orbitals brings, so the crystal may be unstable against one.", "Through its 6 O, Tl shares an edge with 1 Tl, and corners with 6 Cr. Through its 4 O, each Cr shares corners with 4 Tl.", "The relaxed crystal is itself among the listed phases, one from the Materials Project, and the Materials Project or the COD lists a sample in its space group.", "No moments survive from a start with parallel spins.", "The band gap is direct, at Γ."]}, "run_times": {"relaxation_and_ground_state": ["The learned potential PET-OMat, first guess at the structure, which DFT may not use (68 atoms): 10 s on 4 vCPUs (Intel Xeon).", "Our DFT code, r²SCAN single point, 3 runs (68 atoms): from 16 s (36 k-points) to 31 s (8 k-points, spin-polarised) on 16 vCPUs, summing to 75 s.", "Our DFT code, r²SCAN single point (68 atoms, 8 k-points): 44 s on 4 vCPUs (Intel Xeon).", "Our DFT code, r²SCAN relaxation, 2 runs (68 atoms, 8 k-points): 19 s (6 steps) and 24 s (7 steps) on 16 vCPUs.", "Our DFT code, r²SCAN single point with band energies, 2 runs (68 atoms, 18 k-points): 10 s (bands at 4 k-points) and 35 s (bands at 47 k-points) on 16 vCPUs (AMD EPYC).", "Our DFT code, r²SCAN+SOC single point with band energies (68 atoms, 8 k-points, bands at 12 k-points): 82 s on 16 vCPUs (AMD EPYC).", "Together these used 69 vCPU-minutes."]}}